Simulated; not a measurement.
{"step": "cyclo[CH(SiI)CHCHCHCH]* → (Cp)* + SiI*", "abbreviations": {"Cp": "cyclopentadienyl, C5H5"}, "face": "Ti₅Si₃(0001)", "about": "Part of a network of reactions for the thermal atomic layer deposition of Ti5Si3 on itself. The slab was cut from the crystal at rev-vdW-DF2's lattice (a = 7.444, c = 5.105 Å), and is 7.7 Å thick, with its lowest 53% of atoms held and Si and Ti outermost. In rev-vdW-DF2 it had the lowest surface energy of 13 endings of 3 low-index faces that aren't polar, each in its smallest cell, at chemical potentials midway between those of the film's equilibria with its two neighbouring solids. It's a magnet in rev-vdW-DF2, with up to 0.3 μB on an atom, and the learned potentials that proposed its structures take no spin. In rev-vdW-DF2's tests of this slab with Cl, CO and an adatom, a finer k-mesh than the energies' moved an energy of adsorption by up to 0.005 eV (0.2%), and more held layers by 0.08 eV (3.8%), where the percentages are of those energies' mean size. The moments lie in the slab's held underside, and the calculated crystal has none. They vary by a few μB a cell with the method and the k-mesh, at little cost in energy. r²SCAN+rVV10 would make the clean slab a stronger magnet, and 10 meV an atom lower than without spin, but that state isn't used.", "method": "Plane-wave PAW DFT in our DFT code. rev-vdW-DF2 made the structures and vibrations, from starts that learned potentials proposed, and r²SCAN+rVV10, optB88-vdW and RPBE are single points on those structures. optB88-vdW is close kin to rev-vdW-DF2, so their agreement shows little, and RPBE has no dispersion, so it binds large fragments too weakly. A star marks what is adsorbed. Each fragment is alone in its cell on a clean face, where a film that grows is crowded and rough. Energies are electronic, with no zero-point energy unless they say so. The slab is Ti54Si36, with its lowest 48 atoms held, in a cell of 1.44 nm² by 25 Å, with a dipole correction. Its k-mesh is 2×2 shifted for structures and 3×3 shifted for energies, which are extrapolated from a Gaussian smearing of 0.2 eV. Each energy had a search for lower electronic states. rev-vdW-DF2's also tested for a magnet, and the other methods have spin only where it found one. Wavenumbers are with the slab held still, so by the reduced mass the stretch of a bond to one of its atoms is too low, by up to about half where that atom is much the lighter. Reactants and products are each at their lowest found, and apart, from runs that aren't among those timed here. Atoms count as bonded within 1.22 times the sum of their covalent radii plus 0.1 Å, and hollows of different stacking aren't told apart.", "search": "The learned potential PET-MAD began 18 scans and 40 guesses with the bonds half made, and refined the lowest, which it also tried at 24 other places. Another learned potential climbed from 32 copies of the lowest tops. DFT tried 3 of the lowest paths, and a lower one may exist. Moves between sites and conformers are taken to be faster than the step. One calculator jumped between all these structures, which is the likely cause of any warning on its trajectory's energy.", "known_errors": ["Against 15 barriers of small molecules on Ru, Rh, Ir and NiAl, derived from measurements (three are those of functionals that match molecular beams, one of them RPBE), the mean absolute error was 0.41 eV (46% of the mean size) in rev-vdW-DF2, 0.50 (55%) in r²SCAN+rVV10, 0.35 (39%) in optB88-vdW and 0.16 (18%) in RPBE. On average rev-vdW-DF2 put the 7 from the gas 0.56 eV (77%) too low, the 5 splittings on the surface 0.29 eV (31%) too low and the 3 recombinations 0.28 eV (22%) too high. In rev-vdW-DF2, 29 differences between them of over 0.2 eV (0.87 on average) were 58% off, and 86% had the right sign. So rev-vdW-DF2 missed our pass mark (0.2 eV and 25%, with differences under 50% off and 85% right in sign). RPBE met it. Trends between faces are barely tested. No measured case had a halogen, a precursor or a large ligand, or was on Mo or a silicide.", "A random 162 steps were searched again on PET-MAD alone, about three times as hard and from another seed. In rev-vdW-DF2 its top was over 0.1 eV lower (about 14% of a typical barrier) in 24, and that much higher in 11. Only 10 of the lower ones were converged saddles that lead to the products, and those were at most 0.5 eV lower.", "As a test of the program alone, VASP made r²SCAN+rVV10 single points on the same structures for 1099 steps of smaller fragments without spin. Its barriers differed from our DFT code's by a mean 0.004 eV (0.6% of their mean size), and by at most 0.03."], "outcome": "On the lowest proposed path DFT found no saddle, and its start relaxed straight to the products. The top is no stationary point: DFT relaxed it with its reacting coordinates held where PET-MAD's path was highest, and with springs on any other bond within the adsorbate that was about to part.", "reaction_energy_eV": {"rev-vdW-DF2": -0.93, "r²SCAN+rVV10": -0.86, "optB88-vdW": -1.02, "RPBE": -1.0, "range": "0.16 eV, 17% of their mean size (0.16 eV without RPBE)", "signs": "agree"}, "in_rev-vdW-DF2": {"apart": {"cyclo[CH(SiI)CHCHCHCH]*": "I to 1 Ti; Si to 2 Si and 3 Ti; C to 1 Ti (×2); C to 3 Ti; C to 1 Si and 1 Ti", "(Cp)*": "C to 2 Ti (×2); C to 1 Ti (×3)", "SiI*": "Si to 1 Si and 3 Ti; I to 1 Ti"}, "along_the_path": {"top": {"eV_against_the_top_on_the_structures_mesh": 0.0, "parting_Si2–C3_Å": 2.23, "bonded": "I to 1 Ti; Si to 2 Si and 3 Ti; C to 1 Ti (×3); C to 2 Ti (×2)"}, "after": {"eV_against_the_top_on_the_structures_mesh": -1.64, "parting_Si2–C3_Å": 3.31, "bonded": "I to 3 Ti; Si to 2 Si and 3 Ti; C to 1 Ti (×3); C to 2 Ti (×2)"}}, "at_the_top": {"bonds_to_the_slab_Å": {"I1–Ti(s)": [2.79], "Si2–Si(s)": [2.45, 2.69], "Si2–Ti(s)": [2.55, 2.65, 2.98], "C3–Ti(s)": [2.38], "C5–Ti(s)": [2.37], "C7–Ti(s)": [2.39], "C9–Ti(s)": [2.31, 2.57], "C11–Ti(s)": [2.29, 2.58]}, "own_bonds_Å": {"I1–Si2": 3.0, "Si2–C3": 2.23, "C3–C5": 1.47, "C5–C7": 1.39, "C7–C9": 1.45, "C3–C11": 1.5, "C9–C11": 1.45}, "bader_charge_e": -1.38, "bader_charges_e": {"I1": -0.48, "Si2": 0.06, "C3": -0.34, "C5": -0.14, "C7": -0.12, "C9": -0.34, "C11": -0.29}, "work_function_eV": {"clean": 4.54, "with_it": 4.26}, "d_band_centre_of_the_bonded_atoms_when_clean_eV": 0.99, "moment_of_the_cell_μB": {"clean": 2.07, "with_it": 0.9}, "largest_move_of_a_slab_atom_Å": 0.45, "wavenumbers_cm-1": "28 42 70 101 103 128 159 192 230 259 306 319 546 566 701 741 751 761 813 858 873 927 953 983 1012 1062 1171 1210 1278 1333 1412 2853 2969 3001 3125 3140", "structure_Å": "I1 0.00 0.00 2.76; Si2 0.67 2.48 1.22; C3 -0.70 3.79 2.39; H4 -0.04 3.57 3.23; C5 -2.10 3.35 2.51; H6 -2.40 2.37 2.87; C7 -2.96 4.41 2.23; H8 -4.04 4.41 2.38; C9 -2.19 5.57 1.80; H10 -2.55 6.61 1.93; C11 -0.79 5.20 1.90; H12 0.02 5.92 2.08; Ti(s) -0.15 -0.67 0.05; Ti(s) 0.29 2.02 -1.25; Ti(s) -1.74 3.93 0.24; Ti(s) 2.94 3.05 -0.02; Si(s) 0.78 4.35 -0.37; Si(s) 2.16 0.65 -0.07; Ti(s) -3.35 6.67 -0.21; Ti(s) -0.36 6.62 -0.20"}}, "notes": ["Past the top further bonds part, to give (Cp)* + I* + Si*, so the path doesn't end at the equation's products, and any backward rate follows only from detailed balance.", "In rev-vdW-DF2, optB88-vdW, RPBE the top lies below the reactants or the products, so the barrier is at least the rise to the higher of those."], "doubts": ["Some of these results are doubtful; see the notes after them."], "notes_on_the_results": {"doubts": ["cyclo[CH(SiI)CHCHCHCH]* has no spin in r²SCAN+rVV10, which would make the slab a stronger magnet. Its energy includes rev-vdW-DF2's change with spin less the clean slab's, of -0.04 eV.", "cyclo[CH(SiI)CHCHCHCH]* had the program's warning on its electronic state: changed order, unconfirmed state.", "(Cp)* has no spin in r²SCAN+rVV10, which would make the slab a stronger magnet. Its energy includes rev-vdW-DF2's change with spin less the clean slab's, of -0.02 eV.", "(Cp)* had the program's warning on its electronic state: unconfirmed state.", "SiI* has no spin in r²SCAN+rVV10, which would make the slab a stronger magnet. Its energy includes rev-vdW-DF2's change with spin less the clean slab's, of -0.01 eV.", "SiI* had the program's warning on its electronic state: unconfirmed state.", "The top has no spin in r²SCAN+rVV10, which would make the slab a stronger magnet. Its energy includes rev-vdW-DF2's change with spin less the clean slab's, of -0.04 eV.", "The top had the program's warning on its electronic state: unconfirmed state."]}, "run_times": ["a search for a fragment's poses with the learned potential PET-MAD (102 atoms): 1,190 s on 16 vCPUs (AMD EPYC).", "a search for a step's saddles with the learned potential PET-MAD (102 atoms): 2,488 s on 16 vCPUs (AMD EPYC).", "rev-vdW-DF2 search for a saddle and its ends in our DFT code, with the learned potential PET-MAD choosing the steps (102 atoms): 6,975 s on 16 vCPUs (Intel Xeon).", "rev-vdW-DF2 relaxation of a slab in our DFT code (90 atoms): 360 s on 16 vCPUs (AMD EPYC).", "rev-vdW-DF2 single point on a slab in our DFT code, with a search for lower electronic states, 4 runs (90 to 102 atoms): 38 to 9,352 s each on 16 vCPUs (AMD EPYC, Intel Xeon).", "r²SCAN+rVV10 single point on a slab in our DFT code, with a search for lower electronic states, 2 runs (90 to 102 atoms): 334 to 594 s each on 16 vCPUs (Intel Xeon).", "optB88-vdW single point on a slab in our DFT code, with a search for lower electronic states (90 atoms): 889 s on 16 vCPUs (AMD EPYC).", "RPBE single point on a slab in our DFT code, with a search for lower electronic states (90 atoms): 1,175 s on 16 vCPUs (AMD EPYC).", "searches for saddles and their ends with a learned potential, and not DFT (102 atoms): 41 s on one shared H100.", "rev-vdW-DF2 single point on a slab in our DFT code, with a search for lower electronic states (102 atoms): 696 s on 32 vCPUs (AMD EPYC).", "optB88-vdW single point on a slab in our DFT code, with a search for lower electronic states (102 atoms): 498 s on 32 vCPUs (AMD EPYC).", "RPBE single point on a slab in our DFT code, with a search for lower electronic states (102 atoms): 585 s on 32 vCPUs (AMD EPYC).", "rev-vdW-DF2 force constants of an adsorbate by finite differences in our DFT code, 2 runs (102 atoms): 1,085 to 2,210 s each on 16 vCPUs (AMD EPYC, Intel Xeon)."]}